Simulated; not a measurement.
{"formula": "YSc(AsO4)2", "space_group": "I-4m2", "property": "Seebeck coefficient against doping and temperature", "of": {"carriers": "electrons"}, "method": {"name": "Boltzmann equation at a constant relaxation time, on r²SCAN's bands with spin–orbit coupling", "program": "Our DFT code and BoltzTraP2 26.3.1", "known_error": "In our only tests with gaps over 1 eV in r²SCAN, on three oxides and TiCoSb, whose gaps reach 2.2 eV, it fell short of all 14 measured coefficients, typically by a third."}, "notes": ["BoltzTraP2 interpolated the bands from 128 k-points that symmetry leaves distinct, and misses further points near the edges by about 1 meV.", "Each mass is that of one parabolic band with as many electrons and the same conductivity or Seebeck coefficient.", "The values without an axis are for grains of all orientations side by side.", "While one sign of carrier conducts, the coefficient depends on how the relaxation time changes with energy, and not on its length. The second set of values has scattering in proportion to the density of states, which in doped crystals missed measurements by more, nearly always falling short, and sometimes had the wrong sign.", "Doping only moves the Fermi level in the static crystal's bands, which is crude at 10²¹ per cm³. Phonon drag and polarons are left out, and whether the crystal can be so doped or so heated isn't calculated.", "The remaining notes are on the crystal's structure and ground state.", "The gap in r²SCAN is typically 20 to 30% too narrow, by our tests."], "values": {"net_doping_per_cm3": [1e+18, 1e+19, 1e+20, 1e+21], "seebeck_coefficient_microvolt_per_K": {"300 K": [-431, -241, -112, -47], "600 K": [-570, -376, -207, -87], "900 K": [-658, -461, -274, -123]}, "seebeck_coefficient_with_scattering_by_density_of_states_microvolt_per_K": {"300 K": [-366, -178, -25, -11], "600 K": [-463, -268, -94, -18], "900 K": [-538, -341, -156, -33]}, "seebeck_coefficient_by_axis_microvolt_per_K": {"a": {"300 K": [-433, -243, -116, -52], "600 K": [-578, -384, -216, -96], "900 K": [-669, -472, -285, -132]}, "c": {"300 K": [-428, -237, -103, -25], "600 K": [-551, -356, -184, -53], "900 K": [-625, -428, -240, -83]}}, "conductivity_over_relaxation_time_1e18_per_ohm_m_s": {"300 K": [0.046, 0.46, 4.1, 30], "600 K": [0.04, 0.4, 3.7, 27], "900 K": [0.032, 0.32, 3.1, 23]}, "conductivity_over_relaxation_time_by_axis_1e18_per_ohm_m_s": {"a": {"300 K": [0.048, 0.47, 4.4, 35], "600 K": [0.043, 0.43, 4.0, 33], "900 K": [0.036, 0.36, 3.5, 28]}, "c": {"300 K": [0.043, 0.43, 3.7, 19], "600 K": [0.034, 0.34, 3.0, 16], "900 K": [0.025, 0.24, 2.2, 13]}}, "fermi_level_above_the_conduction_band_bottom_eV": {"300 K": [-0.06, 0.0, 0.11, 0.3], "600 K": [-0.19, -0.07, 0.07, 0.28], "900 K": [-0.37, -0.19, 0.0, 0.24]}, "conductivity_mass_in_electron_masses": {"300 K": [0.61, 0.62, 0.68, 0.94], "600 K": [0.7, 0.71, 0.76, 1.0], "900 K": [0.87, 0.88, 0.92, 1.2]}, "seebeck_mass_in_electron_masses": {"300 K": [0.62, 0.63, 0.89, 1.6], "600 K": [0.91, 0.93, 1.1, 1.5], "900 K": [1.2, 1.2, 1.3, 1.5]}, "highest_power_factor_over_relaxation_time_1e10_W_per_m_K2_s": {"300 K": 7.7, "600 K": 23, "900 K": 36}, "doping_at_that_power_factor_per_cm3": {"300 K": 4e+20, "600 K": 5e+20, "900 K": 7e+20}, "seebeck_coefficient_at_that_power_factor_microvolt_per_K": {"300 K": -75, "600 K": -118, "900 K": -148}, "with_a_coefficient_of_at_least_100_microvolt_per_K": {"highest_power_factor_over_relaxation_time_1e10_W_per_m_K2_s": {"300 K": 6.4}, "doping_at_that_power_factor_per_cm3": {"300 K": 2e+20}, "seebeck_coefficient_at_that_power_factor_microvolt_per_K": {"300 K": -101}}, "gap_of_these_bands_eV": 4.65}, "structure": {"cell": {"a": 6.917, "c": 6.192}, "sites": [["Y", "2a", 0, 0, 0], ["Sc", "2c", 0, 0.5, 0.25], ["As", "2b", 0, 0, 0.5], ["As", "2d", 0, 0.5, 0.75], ["O", "8i", 0.1878, 0, 0.6749], ["O", "8i", 0.3205, 0, 0.0669]], "relaxed_in": "r²SCAN", "starting_structure": "a calculated one from the Alexandria database"}, "ground_state": {"method": "r²SCAN", "program": "our DFT code", "energy_above_hull_meV_per_atom": 19, "magnetic_order": "none"}, "repeats": [{"of": "Boltzmann transport at a constant relaxation time", "report": ["It rests on VASP's bands in r²SCAN, with spin–orbit coupling. Only the bands were repeated. Any amount by which they were moved apart is set by the first code's gaps, and is unchecked. The interpolation, the sums and what is assumed of the scattering are the same for both codes.", "The bands then have a gap of 4.58 eV.", "At the same dopings, the Seebeck coefficients in μV/K are −426, −236, −104 and −46 at 300 K; −559, −365, −198 and −85 at 600 K; −646, −450, −265 and −117 at 900 K.", "The doped conductivities over the relaxation time, in 10¹⁸/(Ω m s), are 0.047, 0.47, 4.2 and 31 at 300 K; 0.041, 0.41, 3.8 and 28 at 600 K; 0.034, 0.34, 3.3 and 25 at 900 K."], "run_times": {"this_calculation": ["BoltzTraP2, band interpolation and Boltzmann transport (12 atoms, 28 bands, 128 irreducible k-points): 12 s on 4 vCPUs (Intel Xeon).", "BoltzTraP2, band interpolation and search for valleys (12 atoms, 28 bands, 128 irreducible k-points): 3 s on 4 vCPUs (Intel Xeon)."]}}], "notes_on_the_results": {"notes": ["The bands have a gap of 4.65 eV, against a gap of 4.65 eV without spin–orbit coupling.", "Within 0.3 eV of their bottom, the conduction bands have minima at Γ (one valley) and at a point near k = (0, 0, 0.69) (2 valleys, 0.13 eV higher). Here k is in the reciprocal axes of the conventional cell. Valleys with a barrier of under 15 meV between them count as one.", "The highest power factor is sought among the dopings of 10¹⁷ to 10²¹ per cm³ that give the coefficient the carriers' own sign, and leave the Fermi level within 0.5 eV of the gap. At 300 K its coefficient is under 100 μV/K in size, so the carriers' own conduction of heat would leave a poor thermoelectric."]}, "run_times": {"this_property": ["Our DFT code, r²SCAN+SOC single point with band energies, 3 runs (12 atoms, 4×4×4 k-mesh): from 11 s (bands at 16 k-points) to 30 s (bands at 104 k-points) on 16 vCPUs (Intel Xeon), summing to 57 s.", "BoltzTraP2, band interpolation and Boltzmann transport (12 atoms, 28 bands, 128 irreducible k-points): 10 s on 4 vCPUs (Intel Xeon).", "BoltzTraP2, band interpolation and search for valleys (12 atoms, 28 bands, 128 irreducible k-points): 3 s on 4 vCPUs (Intel Xeon).", "Together these used 16 vCPU-minutes."]}}